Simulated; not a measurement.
{"formula": "La4Pd3Ge", "space_group": "Pmm2", "property": "plasma frequency and Fermi velocity", "method": {"name": "r²SCAN", "program": "The DFT code and BoltzTraP2 26.3.1", "known_error": "In our tests on 28 metals, its plasma frequencies missed the measured ones by 13% in the median and were mostly too high, most of all in the magnets Fe and FeSn, at 1.7 and 2.6 times the measured."}, "notes": ["BoltzTraP2 interpolated the bands from 448 irreducible k-points. The sums over the Fermi surface are at 300 K, without spin–orbit coupling. The plasma frequency is Drude's, unscreened. All electrons are taken to have one mean free path λ, which isn't calculated. Correlations that make electrons heavier are left out."], "structure": {"cell": {"a": 4.134, "b": 4.506, "c": 11.24}, "sites": [["La", "1a", 0, 0, 0], ["La", "1b", 0, 0.5, 0.2742], ["La", "1c", 0.5, 0, 0.5031], ["La", "1d", 0.5, 0.5, 0.7699], ["Pd", "1a", 0, 0, 0.7223], ["Pd", "1b", 0, 0.5, 0.5513], ["Pd", "1c", 0.5, 0, 0.2198], ["Ge", "1d", 0.5, 0.5, 0.0568]], "relaxed_in": "r²SCAN", "starting_structure": "a calculated one from the Alexandria database"}, "values": {"plasma_frequency_eV": 3.02, "rms_fermi_velocity_1e5_m_per_s": 3.68, "resistivity_times_mean_free_path_1e-16_ohm_m2": 21.1, "lowest_plasma_frequency_eV": 1.55, "highest_plasma_frequency_eV": 3.97, "resistivity_times_mean_free_path_along_best_axis_1e-16_ohm_m2": 13.3, "resistivity_times_mean_free_path_along_worst_axis_1e-16_ohm_m2": 66.5}, "ground_state": {"method": "r²SCAN", "program": "dft", "energy_above_hull_meV_per_atom": 26, "magnetic_order": "none"}, "notes_on_the_results": {"notes": ["The plasma frequency is 3.97 eV along b, 3.04 along a and 1.55 along c, with a root mean square of 3.02. On their own k-mesh, these sums have 0.68 states per eV and atom at the Fermi level.", "The resistivity times λ is 13.3 × 10⁻¹⁶ Ω m² along b, 19.3 along a and 66.5 along c, with a harmonic mean of 21.1."]}, "run_times": {"this_property": ["r²SCAN single point with band energies (8 atoms, 240 k-points, bands at 72 k-points): 40 s on 4 vCPUs (AMD EPYC).", "r²SCAN single point with band energies, 4 runs (8 atoms, 240 k-points): from 21 s (bands at 189 k-points) to 30 s (bands at 320 k-points) on 16 vCPUs (AMD EPYC), summing to 1.7 min.", "BoltzTraP2, band interpolation and Boltzmann transport, 3 runs (8 atoms, 7 bands): from 3 s (72 irreducible k-points) to 5 s (448 irreducible k-points) on 4 vCPUs (AMD EPYC), summing to 12 s.", "Together these used 30 vCPU-minutes."]}}